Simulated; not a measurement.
{"formula": "Tl3Mg2F7", "space_group": "I4/mmm", "property": "Bader charges", "method": {"name": "r²SCAN, with Bader's analysis of the density", "program": "our DFT code", "known_error": "In our tests on over 100 crystals, our DFT code's and VASP's mean charges of an element differed by 0.01 e in the median, and by about 0.3 e at most, in perchlorates, where our DFT code's match a calculation with all the electrons."}, "notes": ["A Bader charge is not an oxidation state: in a salt it's usually smaller, and in an alloy it also counts how the atoms share the space.", "Our own script averages the atoms' charges, and gives any maximum of the density on a bond between two like atoms of a non-metal or metalloid to those atoms.", "The values leave out spin–orbit coupling.", "The remaining notes are on the crystal's structure and ground state.", "Without spin–orbit coupling, the gap in r²SCAN of a halide of Tl or Pb is typically about 10% too narrow.", "With spin–orbit coupling a gap in r²SCAN is usually too narrow, so it needn't be nearer the real one than the gap without."], "values": {"mean_charges_e": {"Tl": 0.86, "Mg": 1.8, "F": -0.88}, "mean_basin_volumes_Å3": {"Tl": 26.1, "Mg": 4.5, "F": 13.6}}, "structure": {"cell": {"a": 4.036, "c": 22.397}, "sites": [["Tl", "2a", 0, 0, 0], ["Tl", "4e", 0, 0, 0.1873], ["Mg", "4e", 0, 0, 0.4084], ["F", "2b", 0, 0, 0.5], ["F", "4e", 0, 0, 0.3204], ["F", "8g", 0, 0.5, 0.0926]], "relaxed_in": "r²SCAN", "starting_structure": "a calculated one, made by putting other elements into a structure from the Materials Project or the Crystallography Open Database and relaxing it with the learned potential PET-OMat"}, "ground_state": {"method": "r²SCAN", "program": "our DFT code", "energy_above_hull_meV_per_atom": 0, "magnetic_order": "none"}, "run_times": {"this_property": ["Our DFT code, r²SCAN single point with Bader charges (12 atoms, 243 k-points): 18 s on 4 vCPUs (Intel Xeon)."]}}